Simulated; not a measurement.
{"formula": "RuGe", "space_group": "P2_13", "property": "point defect", "of": {"defect": "C on Ge's site"}, "method": {"name": "r²SCAN supercell at one k-point, searched from several starting structures in PBEsol, corrected for its size, and set against HSE06's band edges", "program": "VASP 6.6.1, with our DFT code for the band edges and the permittivity, and pydefect 0.10.1 for the correction", "known_error": "This sort of defect wasn't checked systematically, but donors' levels deeper than 0.1 eV were 0.4 eV from measured ones on average, and anion vacancies' 0.6 eV; formation energies were 0.5 eV off for Schottky and Frenkel pairs, nearly all in halides, and a like calculation of neutral oxygen vacancies was 0.8 eV off."}, "notes": ["Charges from +2 to −2 were calculated, in a supercell of 64 atoms whose images lie 9.7 Å apart. There, at one mean-value k-point, away from Γ, VASP relaxed 13 defect structures with PBEsol, and then, with r²SCAN, the best at each charge that the defect held. A relaxation stops, often at its first step in the second functional, once it is predicted to gain under 4 meV more in the first or 8 meV in the second, and that gain is counted. One that runs out of steps may have up to 50 meV left. The size correction (after Kumagai and Oba) uses a static permittivity of 54, from our DFT code's perturbation theory with r²SCAN. That functional gives this crystal a direct gap of only 0.29 eV, so the permittivity is a rough one, from a coarse k-mesh that avoids the points of high symmetry.", "An electron that might trap itself beside it wasn't sought. Only the nearest neighbours are listed, so longer bonds may be left out.", "The remaining notes are on the crystal's structure and ground state.", "In an intermetallic compound, boride, carbide or silicide of a transition metal, the gap in r²SCAN can be too wide as well as too narrow."], "caution": "The crystal's structure or ground state is in some doubt; see the notes after the results.", "values": {"host_band_gap_eV": 0.61, "stable_charges": [0], "transition_levels": [], "formation_energy_with_fermi_level_at_valence_band_top_eV": {"0": 2.53}, "formation_energy_with_fermi_level_in_mid_gap_eV": 2.53, "growth_for_these_energies": {"favours_the_defect": "most", "chemical_potentials_from_elements_at_0_K_eV": {"C": 0.0, "Ge": -0.54}, "in_equilibrium_with": ["the phases into which the crystal would decompose, in its place", "elemental C", "elemental Ru"]}}, "structure": {"cell": {"a": 4.854}, "sites": [["Ru", "4a", 0.3727, 0.3727, 0.3727], ["Ge", "4a", 0.6639, 0.6639, 0.6639]], "relaxed_in": "r²SCAN", "starting_structure": "a calculated one from the Materials Project"}, "ground_state": {"method": "r²SCAN", "program": "our DFT code", "energy_above_hull_meV_per_atom": 7, "magnetic_order": "none"}, "notes_on_the_results": {"notes": ["Aligned by the mean electrostatic potential, HSE06's valence-band top lies 0.24 eV below r²SCAN's, and its conduction-band bottom 0.19 eV above r²SCAN's, whose gap is 0.19 eV with the supercell's settings. Unless it is said below, a deep level stays put while those edges move, so its depth changes by that edge's shift.", "The defect is neutral at every Fermi level, with no level in the gap.", "At a charge of 0, it has 7 Ru at 2.09 to 2.98 Å, where Ge had 7 Ru at 2.45 to 2.80 Å, and lies 0.3 Å off the site.", "These energies put the crystal 7 meV per atom above its competing phases of other formulas, which is within the functional's error, so it is taken as level with them, which narrows the chemical potentials' range or fixes them.", "The remaining notes are on the crystal's structure and ground state.", "Learned potentials relaxed some other structures of this formula and put them higher, and DFT didn't calculate them, so one may still be lower."]}, "run_times": {"this_property": ["Our DFT code, r²SCAN single point (8 atoms, 5×5×5 k-mesh): 4 s on 4 vCPUs (AMD EPYC 9R45).", "Our DFT code, HSE06 single point with band energies, 4 runs (8 atoms, 128 k-points): from 33 s (bands at 2 k-points) to 2.5 min (bands at 15 k-points) on 16 vCPUs (AMD EPYC), summing to 7.3 min.", "Our DFT code, r²SCAN single point with band energies (8 atoms, 250 k-points, bands at 4 k-points): 8 s on 4 vCPUs (AMD EPYC).", "Our DFT code, r²SCAN DFPT permittivity and Born charges with their ground state (8 atoms, 5×5×5 k-mesh): 4.9 min on 4 vCPUs (AMD EPYC).", "Our DFT code, r²SCAN DFPT Γ-point phonons with their ground state (8 atoms, 5×5×5 k-mesh): 17 min on 4 vCPUs (AMD EPYC).", "pydefect, finite-size charge corrections, 12 runs: 2 to 3 s each on 4 vCPUs (AMD EPYC), summing to 25 s.", "Its runs, timed or not, include those on the perfect crystal, and any on an element, but not those behind its hull of competing phases."]}}